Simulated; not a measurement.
{"formula": "Ba2Ti2F11", "space_group": "P3_221", "property": "band gap", "method": {"name": "HSE06, without phonons or spin–orbit coupling", "program": "dft", "known_error": "In our tests on 44 magnetic insulators of 3d metals, HSE06 missed the measured gap, mostly an edge of absorption, by 0.7 eV on average, and was usually too wide."}, "notes": ["HSE06 can hold up moments and open a false gap in a compound that is really a metal, as many with one d electron or a mixed valence are.", "The remaining notes are on the crystal's structure and ground state.", "r²SCAN+U can choose the wrong magnetic order, or give one to a crystal that really has none.", "A U can give moments to a compound with one d electron that really has none, as it does the metal SrVO₃, and VO₂, whose ions really pair."], "caution": "The crystal's structure or ground state is in some doubt; see the notes after the results.", "values": {"band_gap_eV": 0.49, "gap_type": "direct", "valence_top_at": "M", "conduction_bottom_at": "M", "least_direct_gap_eV": 0.49, "sizes_of_the_largest_moments_within_atomic_spheres_μB": {"Ti": 0.36}}, "structure": {"cell": {"a": 7.178, "c": 14.833}, "sites": [["Ba", "3a", 0.1929, 0, "2/3"], ["Ba", "3b", 0.4561, 0, "1/6"], ["Ti", "6c", 0.1713, 0.3926, 0.0971], ["F", "3a", 0.7636, 0, "2/3"], ["F", "6c", 0.0129, 0.781, 0.1551], ["F", "6c", 0.0522, 0.494, 0.011], ["F", "6c", 0.1234, 0.2736, 0.5652], ["F", "6c", 0.1674, 0.5303, 0.2041], ["F", "6c", 0.2294, 0.5674, 0.407]], "relaxed_in": "r²SCAN+U (U = 1.4 eV on Ti)", "starting_structure": "a calculated one from the Alexandria database"}, "ground_state": {"method": "r²SCAN+U", "program": "dft", "energy_above_hull_meV_per_atom": 61, "band_gap_eV": 0.23, "magnetic_order": "ferromagnetic", "kind_of_order_is_decided_in_this_method": false}, "notes_on_the_results": {"notes": ["Both edges belong to the majority spin.", "The remaining notes are on the crystal's structure and ground state.", "The magnetic order is undecided, since the lowest states are too close to rank with confidence."]}, "run_times": {"this_property": ["HSE06 single point with band energies, 3 runs (45 atoms, 18 k-points, spin-polarised): from 2.2 min (bands at 2 k-points) to 3.9 min (bands at 7 k-points) on 32 vCPUs (AMD EPYC), summing to 8.4 min.", "PBEsol+U single point, 2 runs (45 atoms, 4 k-points, spin-polarised): 27 to 29 s each on 4 vCPUs (AMD EPYC).", "PBEsol+U search for the lowest filling of the orbitals (45 atoms, 4 k-points, spin-polarised, light settings): 3.7 min on 4 vCPUs (AMD EPYC).", "Together these used 4.8 vCPU-hours."]}}